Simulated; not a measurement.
{"formula": "AlCrS3", "space_group": "Pnma", "property": "relaxed structure and formation energy", "method": {"name": "r²SCAN", "program": "dft", "known_error": "On compounds other than oxides and halides in our tests, it missed measured formation enthalpies by 0.06 eV per atom and volumes by 1.6% on average. Its competing phases and elements may have used one too. Put on one zero, their energies agreed within 0.13 meV per atom in nine of ten, but about one magnetic run in fifty ended in another state."}, "notes": ["A learned potential took the relaxation's first steps, and DFT finished it. No distortion of lower symmetry was looked for, except any that an order of spins or orbitals brings, so the crystal may be unstable against one.", "The hull is built from a list of measured and predicted phases of these elements, in the same method. Most of those were relaxed by a learned potential and then loosely by DFT, which in a few left the potential's cell as it was.", "In our tests the cohesive energies of 22 transition metals missed by 0.4 eV per atom on average, and a compound carries its elements' errors in proportion.", "A label such as S1 counts that element's sites, in the structure's order.", "The formation energy is relative to fcc Al, antiferromagnetic bcc Cr and orthorhombic S₈.", "r²SCAN can choose the wrong magnetic order, or give one to a crystal that really has none."], "caution": "Some of these results are doubtful; see the notes after them.", "values": {"formation_energy_eV_per_atom": -1.166, "energy_above_hull_meV_per_atom": 0, "cohesive_energy_eV_per_atom": 4.35, "band_gap_eV": 2.09, "gap_is_direct": false, "least_direct_gap_eV": 2.14, "density_g_per_cm3": 2.82, "volume_Å3_per_atom": 20.63, "magnetic_order": "antiferromagnetic", "kind_of_order_is_decided_in_this_method": true, "net_moment_μB_per_formula_unit": 0.0, "dimensions_of_bonding": 3, "is_polar": false, "nearest_neighbours_Å": {"Al–S": 2.23, "Cr–S": 2.42}, "neighbours": {"Al": "4 S (1 at 2.23, 2 at 2.25 and 1 at 2.27 Å) [AlS₄ tetrahedron, angles 101 to 117°]", "Cr": "6 S (2 at 2.42, 3 at 2.45 and 1 at 2.47 Å) [CrS₆ octahedron, angles 83 to 96°]", "S1": "1 Al at 2.23 Å and 2 Cr at 2.42 Å", "S2": "2 Al at 2.25 Å and 1 Cr at 2.47 Å", "S3": "1 Al at 2.27 Å and 3 Cr at 2.45 Å"}, "shortest_distances_of_other_pairs_Å": {"Al–Cr": 3.13, "Al–Al": 3.58, "Cr–Cr": 3.58}, "lowest_mixture_of_other_formulas": [{"formula": "Al2S3", "space_group": "I4_1/amd", "share_of_atoms": 0.5, "formation_energy_eV_per_atom": -1.244, "structure_is_from": "the Materials Project"}, {"formula": "Cr2S3", "space_group": "R-3", "share_of_atoms": 0.5, "formation_energy_eV_per_atom": -1.044, "structure_is_from": "the Materials Project"}], "energy_above_that_mixture_meV_per_atom": -22}, "structure": {"cell": {"a": 9.751, "b": 3.58, "c": 11.819}, "sites": [["Al", "4c", 0.2322, 0.25, 0.2046], ["Cr", "4c", 0.4045, 0.25, 0.8898], ["S", "4c", 0.2618, 0.25, 0.3917], ["S", "4c", 0.4045, 0.25, 0.6812], ["S", "4c", 0.4245, 0.25, 0.0962]], "relaxed_in": "r²SCAN", "before_relaxation": {"source": "a guess, made by putting other elements into another crystal's structure, and relaxing or resizing it with learned potentials", "space_group": "Pnma", "cell": {"a": 9.745, "b": 3.591, "c": 11.843}, "sites": [["Al", "4c", 0.2332, 0.25, 0.2057], ["Cr", "4c", 0.4042, 0.25, 0.8906], ["S", "4c", 0.2618, 0.25, 0.3925], ["S", "4c", 0.4033, 0.25, 0.6832], ["S", "4c", 0.4242, 0.25, 0.0964]]}}, "notes_on_the_results": {"notes": ["Through its 4 S, Al shares edges with 2 Cr, and corners with 2 Al (Al–S–Al 106°) and 3 Cr. Through its 6 S, Cr shares edges with 2 Al and 4 Cr, and corners with 3 Al.", "Another structure of this formula, one from Alexandria in space group Cmc2_1, lies 18 meV per atom above the crystal.", "The relaxed crystal is itself among the listed phases, one built by analogy with a form of GaCrSe₃.", "The band gap is indirect, from a point near k = (0.5, 0.16, 0.15) to a point near k = (0.49, 0.26, 0). At their nearest, the two edges' k-points lie 0.19 Å⁻¹ apart. The least direct gap lies at a point near k = (0.49, 0.22, 0). Here k is in the reciprocal axes of the conventional cell.", "Without a U, the gap in r²SCAN of a compound with moments on an open d shell can be several times too narrow."]}, "run_times": {"relaxation_and_ground_state": ["The learned potential PET-OMat, first guess at the structure, which DFT may not use (20 atoms): 12 s on 4 vCPUs (AMD EPYC).", "r²SCAN single point, 9 runs (20 atoms): from 13 s (24 k-points, light settings) to 39 s (24 k-points, spin-polarised) on 4 vCPUs (AMD EPYC), summing to 4.2 min.", "r²SCAN single point, 8 runs (spin-polarised): from 8 s (40 atoms, 12 k-points, light settings) to 29 s (80 atoms, 8 k-points, light settings) on 16 vCPUs (AMD EPYC), summing to 2.1 min.", "r²SCAN relaxation (20 atoms, 24 k-points, spin-polarised, 6 steps): 16 s on 16 vCPUs (AMD EPYC).", "r²SCAN single point with band energies, 3 runs (20 atoms, 96 k-points, spin-polarised): from 23 s (bands at 30 k-points) to 35 s (bands at 83 k-points) on 16 vCPUs (AMD EPYC), summing to 84 s.", "Together these used 78 vCPU-minutes."]}}